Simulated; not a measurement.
{"formula": "LiTl2VO4", "space_group": "Cmc2_1", "property": "refractive index and optical absorption", "method": {"name": "r²SCAN by independent particles, moved to HSE06's gap, without excitons, local fields, phonons or spin–orbit coupling", "program": "dft", "known_error": "In our tests on 54 crystals with direct gaps over 1.2 eV, it missed the refractive index measured below the gap by 3% on average, while Abbe numbers were about a quarter too high, and absorption near the edge was often only half the measured."}, "notes": ["If p, d or f levels of Tl form a band edge, spin–orbit coupling mixes them, which can brighten a weak or forbidden transition, though not one that parity forbids.", "The onsets share the error of HSE06's gap. In our tests on 35 oxides of early transition metals to which it gave over 4 eV, HSE06's gap was always wider than the measured one, mostly an edge of absorption, by 1.0 eV on average.", "Coordinates of k are in the reciprocal axes of the conventional cell.", "The remaining notes are on the crystal's structure and ground state.", "In a chromate or an alkali metal's vanadate, the gap in r²SCAN can be too wide, as four were by 15 to 23% in our tests.", "With spin–orbit coupling a gap in r²SCAN is usually too narrow, so it needn't be nearer the real one than the gap without."], "caution": "Some of these results are doubtful; see the notes after them.", "values": {"refractive_index_at_long_wavelengths": 2.16, "electronic_permittivity": 4.67, "refractive_index_at_589_nm": 2.25, "refractive_index_at_589_nm_by_polarisation": {"along a": 2.22, "along b": 2.26, "along c": 2.27}, "birefringence_at_long_wavelengths": 0.043, "birefringence_at_589_nm": 0.048, "abbe_number": 18, "onset_of_direct_absorption_at_1_per_μm_eV": 4.41, "onset_above_band_gap_eV": 0.18, "onset_of_direct_absorption_at_10_per_μm_eV": 4.45, "direct_absorption_at_589_nm_per_μm": 0, "efficiency_of_an_ideal_solar_cell_0.5_μm_thick_by_direct_absorption_percent": 0.0}, "structure": {"cell": {"a": 5.831, "b": 11.314, "c": 8.041}, "sites": [["Li", "4a", 0, 0.2177, 0], ["Tl", "4a", 0, 0.0524, 0.4633], ["Tl", "4a", 0, 0.3904, 0.3081], ["V", "4a", 0, 0.3163, 0.7074], ["O", "4a", 0, 0.1685, 0.7539], ["O", "4a", 0, 0.3836, 0.8992], ["O", "8b", 0.2368, 0.3543, 0.5929]], "relaxed_in": "r²SCAN", "starting_structure": "a calculated one from the Open Quantum Materials Database"}, "ground_state": {"method": "r²SCAN", "program": "dft", "energy_above_hull_meV_per_atom": 44, "magnetic_order": "none"}, "notes_on_the_results": {"notes": ["Every transition is moved up by 0.65 eV, which makes the least direct gap 4.41 eV, as in HSE06. The band gap in HSE06 is 4.23 eV, and without phonons nothing is absorbed between the two.", "The transition across r²SCAN's least direct gap, at a point near k = (0.55, 0, 0.3), is weak: its Kane energy 2|p|²/m is 0.46 eV, as a mean over polarisations (0.60 along a, 0.00 along b and 0.79 along c). The first transition at that point whose mean Kane energy is 1 eV or more lies 0.17 eV higher. But absorption is strong just above that gap, so the transition across the least direct gap doesn't describe the edge.", "The polarisations' onsets lie close together: their spread, from where one reaches 1 per μm to where all do, is 0.04 eV.", "Up to 11 eV, the mean ε₂, smoothed by 0.1 eV, has peaks of 6.6 at 5.5 eV and 7.2 at 7.5 eV.", "Spin–orbit coupling, which is left out, narrows the least direct gap by 0.22 eV, and may move the onsets by as much."]}, "run_times": {"this_property": ["HSE06 single point with band energies (16 atoms, 32 k-points, bands at 4 k-points): 17 s on 16 vCPUs (AMD EPYC).", "r²SCAN single point with independent-particle optics (16 atoms, 72 k-points, 36-point k-mesh for the optics, 131 bands, k·p interpolation between the k-points): 71 s on 4 vCPUs (Intel Xeon).", "r²SCAN single point with independent-particle optics (16 atoms, 72 k-points, 1 k-point for the optics, 41 empty bands): 34 s on 4 vCPUs (Intel Xeon).", "Together these used 12 vCPU-minutes."]}}